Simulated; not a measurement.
{"title": "the first reaction of Cl₂ near the Si–Si back bond of (*Si)₃SiCl, on Si(111), with one Cl on each top Si atom", "sort": "an etchant's first reaction at a bond", "process": "chemical etching, by neutral molecules or atoms in a vacuum, with no ions, light or solvent", "equation": "the surface + Cl₂(g) → Cl (held as an anion, with a Bader charge of -0.4, near the surface but with no covalent bond to it) + Cl (on its neighbour Si45 and a further Si48), with the surface's Si45–Si48 parted", "notation": "A star marks an atom that is bound to the rest of the solid, a dot a dangling bond, and (g) one molecule or atom in the gas.", "surface": "Si(111), with one Cl on each top Si atom.", "molecules": ["Cl₂, chlorine"], "method": {"slab": "The slab was cut from the bulk crystal, with 3 bilayers and an H-capped back. The lowest bilayer and its H are held. For this record DFT relaxed all but the 27 held atoms of the slab's 72 (Si₅₄H₉Cl₉), in a periodic cell of 11.53 by 11.53 Å at 120° (1.15 nm²) that is 30 Å high.", "dft": "Plane-wave PAW DFT, with a cutoff of 510 eV (around which the plane waves fade out), a 2×2 mesh of k-points shifted from Γ by 0.5 and 0.5 of a step, Gaussian smearing of 0.01 eV and a dipole correction. Each gas is one molecule in a box, at the same cutoff. Structures were converged on r²SCAN+rVV10's own forces, to 0.03 eV/Å unless a doubt says otherwise, by our optimiser, in which a learned potential only chooses the next point. Each energy is then a single point with a search for lower electronic states, magnetic ones included. The values in HSE06-D3(BJ), rev-vdW-DF2 and RPBE are such single points on r²SCAN+rVV10's structures, and not those methods' own minima or saddles. RPBE has no dispersion term, so can put a state that dispersion binds, as it does a large adsorbed molecule, far too high.", "search": "Paths were searched with the potential PET-MAD (PET-MAD-S 1.6, learned from r²SCAN without spin), with D3(BJ) added. From 7 choices of reacting atoms it relaxed 119 poses with the bonds half made, tried to climb from 22 of them to saddles, and drove the bonds from 10 other starts, and found 19 paths, repeats included. The choices were of these sorts: end on; side on. 4 of the lowest paths were then tried in DFT. The record gives one that runs downhill from the gas if there is one, and otherwise the lowest, preferring those without side reactions. Each saddle has a negative curvature in DFT, and was followed down on both sides. A lower path, or another reaction altogether, may exist. Any barrier between the gas and the path's start wasn't searched for in DFT. Beside those counts, a second search from 39 new starts, with another learned potential, offered DFT two further paths. Paths that begin after some other reaction were refused.", "clusters": "A value “on a cluster” is the slab's in HSE06-D3(BJ), plus the named method's less HSE06-D3(BJ)'s on H15Cl3Si7, which is cut from each structure around the reacting atoms, with H on its 15 cut bonds. A gas is its own cluster. Those runs are the DFT code's, all-electron and scalar-relativistic, with the functionals in x2c-TZVPPall with added diffuse functions, and with no counterpoise correction. CCSD(T) is on restricted Hartree–Fock orbitals, with a frozen core and frozen natural orbitals, in x2c-TZVPPall, and MP2 adds the step to x2c-QZVPPall with diffuse functions, without extrapolating. Whatever the cluster leaves out, such as most of a molecule's binding by dispersion, stays the hybrid's. As a test of the cut, the change from r²SCAN+rVV10 to HSE06-D3(BJ) in the barrier differs by 0.03 eV between cluster and slab, or 2% of that value.", "zero_point_terms": "They are harmonic, from the vibrations of 7 atoms at and around the reacting bonds, with all the others held.", "warnings": "The optimiser's points go through the program's interface for dynamics, which can warn of a trajectory's energy whenever the search jumps to an unrelated structure. A real change of electronic state at a given structure shows against its single point, and is then listed as a doubt."}, "known_errors": ["Where 17 saddles from the same search were set against experiments, mostly for small molecules on silicon and metals, r²SCAN+rVV10's energy from the gas was off by 0.38 eV on average (70% of their mean size), and too low in 16. Against seven measured activation energies of eliminations from silanes, halodisilanes and germanes in the gas, r²SCAN+rVV10 with zero-point terms was off by 0.18 eV on average (8%), and missed our mark on the changes between like reactions (0.28 eV off, or about 100% of their mean size). On those molecules ωB97M-V (7%) and CCSD(T) (5%) met our marks. The highest step of one atom's removal didn't predict the measured activation energies of eight whole etches of Si and SiO₂, and missed our mark. Three of those, all by halogens or their atoms, had a stage for which no path to a stable product was found, and the other five were off by 0.8 eV on average (about 80%).", "In a random 44 steps with a whole barrier, a harder search from another seed moved that by a mean 0.04 eV (3%), and lowered no highest saddle by over 0.05 eV, but in two it found only a barrier 0.3 or 0.5 eV (5 or 48%) higher. Of eight with a partial or stray path, it lowered one by 1.05 eV (75% of those barriers' mean). Of 11 with no barrier, it gave a saddle in one. ", "Energies are electronic ones, extrapolated to no smearing, with no zero-point, thermal or entropy terms and no spin–orbit coupling. They hold for this slab and coverage, and the slab's size wasn't varied for this case.", "Only this bond was searched, so the etchant may react more easily at another. "], "doubts": ["Some of these results are doubtful; see the notes after them."], "reacting_bonds": {"mechanism_searched": "A search for the cleavage of just this bond found no path from the whole etchant and surface. So this one asked only for one Cl–Cl bond's parting beside it, and the equation tells what followed.", "how_the_search_began": "end on", "bonds_to_break": ["Cl73–Cl74"], "pairs_that_the_search_drew_together": ["Si45–Cl73"]}, "outcome": "One saddle was found on the path.", "values": [{"quantity": "barrier", "definition": "The energy of the saddle less that of the path's start.", "eV": {"r²SCAN+rVV10": 1.64, "CCSD(T) on a cluster": 2.03, "HSE06-D3(BJ)": 1.77, "rev-vdW-DF2": 1.52, "RPBE": 2.34, "ωB97M-V on a cluster": 2.06}, "agreement": "The slab's 3 methods with dispersion span 0.25 eV, or 15% of r²SCAN+rVV10's value.", "zero_point_term_to_add_eV": {"r²SCAN+rVV10": -0.01}}, {"quantity": "saddle's energy from the gas", "definition": "The energy of the saddle less that of the reactants apart. It's negative where the saddle lies below the gas's level.", "eV": {"r²SCAN+rVV10": 1.5, "CCSD(T) on a cluster": 1.89, "HSE06-D3(BJ)": 1.61, "rev-vdW-DF2": 1.38, "RPBE": 2.41, "ωB97M-V on a cluster": 1.93}, "agreement": "The slab's 3 methods with dispersion agree on the sign, and span 0.23 eV, or 15% of r²SCAN+rVV10's value. RPBE, without dispersion, has the same sign as r²SCAN+rVV10.", "zero_point_term_to_add_eV": {"r²SCAN+rVV10": 0.0}}, {"quantity": "reverse barrier", "definition": "The energy of the saddle less that of the path's end.", "eV": {"r²SCAN+rVV10": 0.25, "CCSD(T) on a cluster": 0.19, "HSE06-D3(BJ)": 0.12, "rev-vdW-DF2": 0.17, "RPBE": 0.11, "ωB97M-V on a cluster": 0.17}, "agreement": "The slab's 3 methods with dispersion span 0.13 eV, or 52% of r²SCAN+rVV10's value.", "zero_point_term_to_add_eV": {"r²SCAN+rVV10": -0.02}}, {"quantity": "largest rise", "definition": "Each method's own largest rise from one state to a later one, between the reactants and the products, among the states that it calculated. In r²SCAN+rVV10 it's from the path's start to the saddle.", "eV": {"r²SCAN+rVV10": 1.64, "CCSD(T) on a cluster": 2.03, "HSE06-D3(BJ)": 1.77, "rev-vdW-DF2": 1.52, "RPBE": 2.41, "ωB97M-V on a cluster": 2.06}, "agreement": "The slab's 3 methods with dispersion span 0.25 eV, or 15% of r²SCAN+rVV10's value.", "zero_point_term_to_add_eV": {"r²SCAN+rVV10": -0.01}}, {"quantity": "adsorption energy", "definition": "The energy of the path's start less that of the reactants apart. It's negative where the gas binds, before it reacts. Only places near the reacting sites were searched.", "eV": {"r²SCAN+rVV10": -0.15, "CCSD(T) on a cluster": -0.14, "HSE06-D3(BJ)": -0.16, "rev-vdW-DF2": -0.13, "RPBE": 0.08, "ωB97M-V on a cluster": -0.14}, "agreement": "The slab's 3 methods with dispersion agree on the sign, and span 0.03 eV, or 20% of r²SCAN+rVV10's value. RPBE, without dispersion, has the opposite sign to r²SCAN+rVV10.", "zero_point_term_to_add_eV": {"r²SCAN+rVV10": 0.01}}, {"quantity": "reaction energy", "definition": "The energy of the path's end less that of the reactants apart. It's negative where the step releases energy. The product is the minimum in which this path ends, and may not be the lowest.", "eV": {"r²SCAN+rVV10": 1.25, "CCSD(T) on a cluster": 1.7, "HSE06-D3(BJ)": 1.49, "rev-vdW-DF2": 1.22, "RPBE": 2.3, "ωB97M-V on a cluster": 1.75}, "agreement": "The slab's 3 methods with dispersion agree on the sign, and span 0.27 eV, or 22% of r²SCAN+rVV10's value. RPBE, without dispersion, has the same sign as r²SCAN+rVV10.", "zero_point_term_to_add_eV": {"r²SCAN+rVV10": 0.02}}], "rate_constants": {"about": "log₁₀ of rates in s⁻¹ over one saddle at one site, by harmonic transition-state theory. Each takes its method's energies, and r²SCAN+rVV10's quantum vibrations of the atoms that the zero-point terms cover, with those under 50 cm⁻¹ raised to that. The spread is that of the methods with dispersion. It isn't the whole error, since tunnelling, other paths, anharmonic motion and the other atoms' entropy are left out. None is given where a barrier is too low for the theory, or from a molecule that the method binds by under 3kT. They haven't been checked against measurements, and aren't rates of growth or etching.", "tables": [{"of": "From the gas over the saddle. It's for a free site and an ideal gas at 1 Torr, and holds while adsorbed molecules mostly desorb again. None is given where they would mostly fill the site.", "rates": [{"celsius": 25, "log10_per_second": {"r²SCAN+rVV10": -23.5, "CCSD(T) on a cluster": -30.1, "HSE06-D3(BJ)": -25.5, "rev-vdW-DF2": -21.6, "RPBE": -39.0, "ωB97M-V on a cluster": -30.8}, "spread_in_decades": 9.2}, {"celsius": 250, "log10_per_second": {"r²SCAN+rVV10": -12.3, "CCSD(T) on a cluster": -16.1, "HSE06-D3(BJ)": -13.5, "rev-vdW-DF2": -11.3, "RPBE": -21.1, "ωB97M-V on a cluster": -16.5}, "spread_in_decades": 5.2}, {"celsius": 600, "log10_per_second": {"r²SCAN+rVV10": -6.3, "CCSD(T) on a cluster": -8.5, "HSE06-D3(BJ)": -6.9, "rev-vdW-DF2": -5.6, "RPBE": -11.5, "ωB97M-V on a cluster": -8.7}, "spread_in_decades": 3.1}]}, {"of": "From the path's start over the saddle. The molecule can desorb instead, so this doesn't rank gases by how readily they react.", "rates": [{"celsius": 25, "log10_per_second": {"r²SCAN+rVV10": -16.2, "CCSD(T) on a cluster": -22.7, "HSE06-D3(BJ)": -18.3, "rev-vdW-DF2": -14.1, "RPBE": null, "ωB97M-V on a cluster": -23.2}, "spread_in_decades": 9.1}, {"celsius": 250, "log10_per_second": {"r²SCAN+rVV10": -4.3, "CCSD(T) on a cluster": null, "HSE06-D3(BJ)": -5.5, "rev-vdW-DF2": null, "RPBE": null, "ωB97M-V on a cluster": null}}]}, {"of": "Backwards from the path's end over the saddle.", "rates": [{"celsius": 25, "log10_per_second": {"r²SCAN+rVV10": 8.8, "CCSD(T) on a cluster": 9.7, "HSE06-D3(BJ)": 10.9, "rev-vdW-DF2": 10.1, "RPBE": 11.0, "ωB97M-V on a cluster": 10.0}, "spread_in_decades": 2.1}, {"celsius": 250, "log10_per_second": {"r²SCAN+rVV10": 10.5, "CCSD(T) on a cluster": 11.0, "HSE06-D3(BJ)": 11.7, "rev-vdW-DF2": 11.3, "RPBE": 11.8, "ωB97M-V on a cluster": 11.2}, "spread_in_decades": 1.2}, {"celsius": 600, "log10_per_second": {"r²SCAN+rVV10": 11.4, "CCSD(T) on a cluster": 11.8, "HSE06-D3(BJ)": 12.1, "rev-vdW-DF2": 11.9, "RPBE": 12.2, "ωB97M-V on a cluster": 11.9}, "spread_in_decades": 0.7}]}]}, "states": {"about": "All of these are r²SCAN+rVV10's, unless a key names another method. An atom's number is its place in the cell, and a bonded neighbour is any atom within about 1.3 times the sum of the covalent radii, which at a saddle can be a mere contact. Energies count from the surface before the step, with any arriving gas far away. An imaginary wavenumber is from DFT's curvature along a direction that the optimiser's model gave, so its size is a lower limit. Bader's charges are left out where their basins were doubtful, and on a slab with covalent bonds between like atoms, where their signs can mislead. Löwdin's are on another scale, and are too positive by the electrons that their orbitals miss, as their mean shows. A slab's gap and edges are those of the whole thin slab at its k-points, surface states and underside included, so they aren't the material's own. Those points omit Γ, so they can overstate even the slab's gap, and serve only to compare states. Where a molecule has no bound empty level, its LUMO is a state of its box. The dipole is the whole cell's, and is positive where its positive end is on top.", "in_order": [{"state": "the surface before the step", "is": "a minimum", "bonded_neighbours_Å": {"Si45": "Si54 2.35, Si46 2.35, Si48 2.35, Si30 2.36"}, "loewdin_charges_e": {"Si45": -0.03, "mean of all atoms": 0.05}, "gap_eV": {"r²SCAN+rVV10": 1.32, "HSE06-D3(BJ)": 1.75}, "band_edges_from_the_vacuum_eV": {"r²SCAN+rVV10": {"highest_filled": -6.04, "lowest_empty": -4.72}, "HSE06-D3(BJ)": {"highest_filled": -6.37, "lowest_empty": -4.61}}, "dipole_e_Å": -0.7}, {"state": "the arriving gas", "is": "a molecule of Cl₂", "lengths_Å": {"Cl73–Cl74": 1.99}, "bonded_neighbours_Å": {"Cl73": "Cl74 1.99", "Cl74": "Cl73 1.99"}, "loewdin_charges_e": {"Cl73": 0.05, "Cl74": 0.05, "mean of all atoms": 0.05}, "homo_lumo_gap_eV": {"r²SCAN+rVV10": 3.47, "HSE06-D3(BJ)": 4.75}}, {"state": "the path's start", "is": "a minimum", "energy_eV": -0.15, "lengths_Å": {"Cl73–Cl74": 2.0, "Si45–Cl73": 5.5}, "bonded_neighbours_Å": {"Si45": "Si54 2.35, Si46 2.35, Si48 2.35, Si30 2.36", "Cl73": "Cl74 2.00", "Cl74": "Cl73 2.00"}, "loewdin_charges_e": {"Si45": -0.03, "Cl73": 0.05, "Cl74": 0.04, "mean of all atoms": 0.05}, "gap_eV": {"r²SCAN+rVV10": 1.32, "HSE06-D3(BJ)": 1.75}, "dipole_e_Å": -0.73}, {"state": "the saddle", "is": "a saddle", "energy_eV": 1.5, "lengths_Å": {"Cl73–Cl74": 2.14, "Si45–Cl73": 2.58}, "imaginary_wavenumber_per_cm": 115, "bonded_neighbours_Å": {"Si45": "Si54 2.36, Si46 2.36, Si30 2.46, Si48 2.53, Cl73 2.58", "Cl73": "Cl74 2.14, Si48 2.53, Si45 2.58", "Cl74": "Cl73 2.14"}, "loewdin_charges_e": {"Si45": 0.02, "Cl73": 0.09, "Cl74": -0.11, "mean of all atoms": 0.05}, "gap_eV": {"r²SCAN+rVV10": 0.91, "HSE06-D3(BJ)": 1.44}, "dipole_e_Å": -0.81, "other_bonds_since_the_reactants": "Si48–Cl73 formed"}, {"state": "the path's end", "is": "a minimum", "energy_eV": 1.25, "lengths_Å": {"Cl73–Cl74": 2.52, "Si45–Cl73": 2.36}, "bonded_neighbours_Å": {"Si45": "Si54 2.33, Si46 2.33, Si30 2.39, Cl73 2.36", "Cl73": "Si48 2.11, Si45 2.36", "Cl74": "none"}, "loewdin_charges_e": {"Si45": 0.06, "Cl73": 0.16, "Cl74": -0.45, "mean of all atoms": 0.05}, "gap_eV": {"r²SCAN+rVV10": 1.24, "HSE06-D3(BJ)": 1.63}, "dipole_e_Å": -1.29, "other_bonds_since_the_reactants": "Si48–Cl73 formed, and Si45–Si48 parted"}]}, "structures": {"about": "Positions in Å of the reacting groups and the atoms that hold them, with the vacuum along +z. The minima and saddles are r²SCAN+rVV10's. The slab is periodic in its plane, so two bonded atoms may be printed a cell apart.", "the path's start": "Si30 3.85 2.22 11.42; Si45 3.84 2.22 13.77; Si46 3.84 4.44 14.54; Si48 5.77 1.11 14.53; Si54 1.92 1.11 14.54; Cl73 4.19 2.01 19.25; Cl74 3.25 2.57 20.92", "the saddle": "Si30 3.88 2.20 11.53; Si45 3.81 2.24 13.99; Si46 3.81 4.54 14.54; Si48 5.92 1.02 14.69; Si54 1.82 1.09 14.54; Cl73 4.38 1.91 16.49; Cl74 4.23 2.00 18.62", "the path's end": "Si30 3.89 2.19 11.46; Si45 3.70 2.30 13.84; Si46 3.78 4.53 14.52; Si48 6.24 0.83 14.91; Si54 1.81 1.12 14.52; Cl73 4.65 1.75 15.93; Cl74 4.75 1.70 18.45"}, "notes_on_the_results": {"doubts": ["By the path's end, Si45–Si48 parted too. The search didn't ask for that, and the energies include it."]}, "run_times": ["search for the step's paths with the learned potential PET-MAD and D3(BJ), 2 runs (74 atoms): 1,529 to 3,422 s each on 16 vCPUs (AMD EPYC).", "starts for a second search with the learned potential PET-MAD and D3(BJ), 2 runs (74 atoms): 155 to 161 s each on 8 vCPUs (AMD EPYC).", "searches for saddles and their ends with a learned potential, and not DFT, 2 runs (74 atoms): 46 to 176 s each on one shared H100.", "single points on a second search's paths with the learned potential PET-MAD and D3(BJ), 2 runs (74 atoms): 36 to 40 s each on 4 vCPUs (AMD EPYC).", "r²SCAN+rVV10 relaxation, with the learned potential PET-MAD choosing the steps, 9 runs (72 to 74 atoms): 34 to 116 s each on 16 vCPUs (AMD EPYC, Intel Xeon).", "r²SCAN+rVV10 single point, with a search for lower electronic states, 12 runs (72 to 74 atoms): 53 to 182 s each on 16 vCPUs (AMD EPYC, Intel Xeon).", "r²SCAN+rVV10 relaxation of a molecule in the DFT code, with the learned potential PET-MAD choosing the steps (2 atoms): 10 s on 8 vCPUs (AMD EPYC).", "r²SCAN+rVV10 single point of a molecule in the DFT code, with a search for lower electronic states (2 atoms): 13 s on 8 vCPUs (AMD EPYC).", "r²SCAN+rVV10 search for saddles and their ends in the DFT code, with the learned potential PET-MAD choosing the steps, 2 runs (74 atoms): 5,874 to 6,790 s each on 16 vCPUs (AMD EPYC, Intel Xeon).", "search for the lowest product with the learned potential PET-MAD and D3(BJ) (74 atoms): 198 s on 16 vCPUs (AMD EPYC).", "rev-vdW-DF2 single point of a molecule in the DFT code, with a search for lower electronic states (2 atoms): 9 s on 8 vCPUs (AMD EPYC).", "RPBE single point of a molecule in the DFT code, with a search for lower electronic states (2 atoms): 5 s on 8 vCPUs (AMD EPYC).", "HSE06-D3(BJ) single point of a molecule in the DFT code, with a search for lower electronic states (2 atoms): 9 s on 8 vCPUs (AMD EPYC).", "ωB97M-V single point of a molecule in the DFT code, with a search for lower electronic states (2 atoms): 19 s on 8 vCPUs (AMD EPYC).", "rev-vdW-DF2 single point, with a search for lower electronic states, 5 runs (72 to 74 atoms): 40 to 73 s each on 16 vCPUs (AMD EPYC, Intel Xeon).", "RPBE single point, with a search for lower electronic states, 5 runs (72 to 74 atoms): 42 to 51 s each on 16 vCPUs (AMD EPYC, Intel Xeon).", "HSE06-D3(BJ) single point, with a search for lower electronic states, 3 runs (72 to 74 atoms): 13 to 24 s each on one H200.", "ωB97M-V single point, with a search for lower electronic states (72 atoms): 40 s on one H100.", "HSE06-D3(BJ) single point, with a search for lower electronic states (74 atoms): 19 s on one H100.", "ωB97M-V single point, with a search for lower electronic states, 2 runs (74 atoms): 32 to 38 s each on one H200.", "r²SCAN+rVV10 force constants by finite differences in the DFT code, 7 runs (72 to 74 atoms): 357 to 828 s each on 16 vCPUs (AMD EPYC, Intel Xeon).", "r²SCAN+rVV10 force constants by finite differences in the DFT code (2 atoms): 23 s on 8 vCPUs (AMD EPYC).", "rev-vdW-DF2 single points on 3 structures in the DFT code, with a search for lower electronic states (74 atoms): 131 s on 16 vCPUs (AMD EPYC).", "RPBE single points on 3 structures in the DFT code, with a search for lower electronic states (74 atoms): 173 s on 16 vCPUs (AMD EPYC).", "HSE06-D3(BJ) single points on 3 structures in the DFT code, with a search for lower electronic states (74 atoms): 44 s on one H100.", "single points of a molecule or a capped cluster in HSE06-D3(BJ), ωB97M-V, r²SCAN+rVV10, in a triple-zeta basis, in the DFT code, 5 runs (2 to 25 atoms): 3 to 50 s each on 8 vCPUs (AMD EPYC).", "CCSD(T) of a molecule or a capped cluster in a triple-zeta basis, with MP2 in a quadruple-zeta one, in the DFT code (23 atoms): 222 s on 16 vCPUs (AMD EPYC).", "CCSD(T) of a molecule or a capped cluster in a triple-zeta basis, with MP2 in a quadruple-zeta one, in the DFT code (2 atoms): 4 s on 8 vCPUs (AMD EPYC).", "CCSD(T) of a molecule or a capped cluster in a triple-zeta basis, with MP2 in a quadruple-zeta one, in the DFT code, 3 runs (25 atoms): 114 to 233 s each on 32 vCPUs (AMD EPYC).", "search for open lines to the bond with the learned potential PET-MAD and D3(BJ) (74 atoms): 431 s on 16 vCPUs (AMD EPYC).", "r²SCAN+rVV10 search for a direct attack in the DFT code, with the learned potential PET-MAD choosing the steps (74 atoms): 277 s on 16 vCPUs (AMD EPYC).", "search for an intact product with the learned potential PET-MAD and D3(BJ) (74 atoms): 466 s on 16 vCPUs (AMD EPYC).", "HSE06-D3(BJ) single point, with a search for lower electronic states (74 atoms): 299 s on 16 vCPUs (Intel Xeon).", "ωB97M-V single point, with a search for lower electronic states (74 atoms): 1,583 s on 16 vCPUs (Intel Xeon)."]}